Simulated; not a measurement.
{"step": "Ir(hfac)(CO)2* → Ir(CF3C(O)CC(CF3)O)(CO)2* + H*", "covered_by": "Si*, 4 in the cell, or 2.2 a nm²", "abbreviations": {"hfac": "hexafluoroacetylacetonate, C5HO2F6"}, "face": "Ir(211)", "about": "Part of a network of reactions for the thermal atomic layer deposition of Ir on itself. The slab was cut from the crystal at rev-vdW-DF2's lattice (a = 3.859 Å), and is 8.5 Å thick, with its lowest 50% of atoms held. It has (111) terraces three atoms wide, between (100) steps. In rev-vdW-DF2's tests of this slab with Cl, CO and an adatom, a finer k-mesh than the energies' moved an energy of adsorption by up to 0.008 eV (0.4%), a wider cell (where the site was the same) by 0.009 eV (0.5%), and more held layers by 0.02 eV (1.2%), where the percentages are of those energies' mean size.", "method": "Plane-wave PAW DFT in our DFT code. rev-vdW-DF2 made the structures and vibrations, from starts that learned potentials proposed, and r²SCAN+rVV10, optB88-vdW and RPBE are single points on those structures. optB88-vdW is close kin to rev-vdW-DF2, so their agreement shows little. RPBE has no dispersion, so it binds large fragments too weakly, to the slab and to each other. A star marks what is adsorbed. Energies are electronic, with no zero-point energy unless they say so. PET-MAD ran with D3 dispersion. The slab is Ir120, with its lowest 60 atoms held, in a cell of 1.82 nm² by 27.5 Å, with a dipole correction. Its k-mesh is 2×2 shifted for structures and 2×2 shifted for energies, which are extrapolated from a Gaussian smearing of 0.2 eV. Each energy had a search for lower electronic states. rev-vdW-DF2's also tested for a magnet, and the other methods have spin only where it found one. In a bond or a structure the slab's atoms are marked (s) and the layer's (l), and z is from the slab's highest atom under the layer alone. Atoms count as bonded within 1.22 times the sum of their covalent radii plus 0.1 Å, and hollows of different stacking aren't told apart. Wavenumbers are with the slab held still, so by the reduced mass the stretch of a bond to one of its atoms is too low, by up to about half where that atom is much the lighter. The layer is held still too, so the stretch of a heavy atom's bond to one of its light atoms can be several times too low. The layer serves as the surface. Its atoms stay near their places in the lowest arrangement found in which all touch the slab, and none of the slab's moves by over about 1.8 Å. Each energy is taken against that layer alone. Whatever the equation names is added to the whole layer. Whether such a layer would form, or last at a process's temperature, isn't tested here. Each reactant and product is at its lowest found, in a cell of its own with the whole layer.", "the_layer_alone_in_rev-vdW-DF2": {"copies_by_their_bonds": {"Si to 5 Ir": 4}}, "search": "The learned potential PET-MAD began 18 scans and 40 guesses with the bonds half made, and refined the lowest. DFT tried 1 of its lowest paths, and a lower one may exist. Moves between sites are taken to be faster than the step.", "known_errors": ["Against 15 barriers of small molecules on Ru, Rh, Ir and NiAl, derived from measurements (three are those of functionals that match molecular beams, one of them RPBE), the mean absolute error was 0.41 eV (46% of the mean size) in rev-vdW-DF2, 0.50 (55%) in r²SCAN+rVV10, 0.35 (39%) in optB88-vdW and 0.16 (18%) in RPBE. On average rev-vdW-DF2 put the 7 from the gas 0.56 eV (77%) too low, the 5 splittings on the surface 0.29 eV (31%) too low and the 3 recombinations 0.28 eV (22%) too high. In rev-vdW-DF2, 29 differences between them of over 0.2 eV (0.87 on average) were 58% off, and 86% had the right sign. So rev-vdW-DF2 missed our pass mark (0.2 eV and 25%, with differences under 50% off and 85% right in sign). RPBE met it. Trends between faces are barely tested. No measured case had a halogen, a precursor or a large ligand, or was on Mo or a silicide.", "In all 26 whole reactions that were checked against tabulated enthalpies (of metal halides, carbonyls and RuO₄), all four methods put the way from the gaseous precursor to the film too far uphill, by a mean 1.6 to 1.9 eV a molecule (47% to 57% of the mean size). Their spread doesn't show this error, and how it's shared among the steps is unknown.", "That check is of clean faces. Among spectators only two values were checked, water's binding among O on Ru and CO's barrier to burning among O on Rh (with 0.44 of a layer, against the measured 0.5), and the mean absolute error was 0.18 eV (20% of the mean size) in rev-vdW-DF2, 0.33 (37%) in r²SCAN+rVV10, 0.18 (21%) in optB88-vdW and 0.27 (30%) in RPBE. These are too few for a pass.", "A lower arrangement may exist. A fragment that is no step's reactant has seldom had such a start.", "Of 161 random states and tops on covered faces, a search twice as long from another seed found one lower by over 0.1 eV for 29 (18%), by 1.12 eV at most, and only a higher one for 25. It found one for 1 of the 2 that had none.", "In 14 random cases with no spin in the narrower cells, VASP's r²SCAN+rVV10 gave the saddles' heights over their two ends within 0.008 eV of this program's on average (1.0% of their mean size), and 0.04 eV at worst."], "outcome": "The top is a saddle that was converged on DFT's forces, with a negative curvature along its mode. DFT relaxations from its two sides gave the structures before and after it. Those could stop at 0.05 eV/Å, so either may be a shelf and no true minimum.", "top_above_the_reactants_eV": {"covered": {"rev-vdW-DF2": 0.73, "r²SCAN+rVV10": 0.58, "optB88-vdW": 0.9, "RPBE": 1.05, "range": "0.47 eV, 58% of their mean size (0.32 eV without RPBE)"}, "clean": {"rev-vdW-DF2": 1.58, "r²SCAN+rVV10": 1.57, "optB88-vdW": 1.64, "RPBE": 1.69}}, "top_above_the_free_molecule_eV": {"covered": {"rev-vdW-DF2": -2.69, "r²SCAN+rVV10": -3.59, "optB88-vdW": -2.51, "RPBE": 0.24, "range": "3.83 eV, 170% of their mean size (1.08 eV without RPBE)", "signs": "differ, but only by RPBE's"}, "clean": {"rev-vdW-DF2": -2.62, "r²SCAN+rVV10": -3.44, "optB88-vdW": -2.48, "RPBE": 0.05}}, "rise_of_the_top_from_the_clean_face_eV": {"rev-vdW-DF2": -0.07, "r²SCAN+rVV10": -0.14, "optB88-vdW": -0.02, "RPBE": 0.19, "range": "0.33 eV, 314% of their mean size (0.12 eV without RPBE)", "signs": "differ, but only by RPBE's"}, "rates": {"about": "By transition-state theory, at kT/h over the highest in free energy of the top and the two sides, with no tunnelling, diffusion or count of equivalent paths. Where two fragments meet, a constant is per site, and is to be multiplied by both coverages. The adsorbate's atoms vibrate harmonically on a rigid slab, with imaginary modes and those under 50 cm⁻¹ raised to that, which understates the entropy of what is loosely bound. They leave out the layer's own vibrations and the entropy of its arrangements. The products apart have no energy here, so no rise to them is counted.", "°C": [200, 300, 400], "forward": {"rev-vdW-DF2_zero_point_change_to_the_top_eV": -0.18, "rev-vdW-DF2_prefactor_over_the_top_at_300_°C_per_s": "2.0e+13", "log10_rate_constant_per_s": {"rev-vdW-DF2": [7.4, 8.5, 9.3], "r²SCAN+rVV10": [8.9, 9.8, 10.4], "optB88-vdW": [5.6, 7.0, 8.0], "RPBE": [3.9, 5.7, 6.9], "range": [5.0, 4.1, 3.5], "range_without_RPBE": [3.3, 2.8, 2.4]}}, "from_the_gas": {"about": "Of an ideal gas that is trapped at every collision, and then either leaves or takes this step, on 15 sites a nm².", "collisions_per_site_and_s_at_10_Pa": [3800.0, 3400.0, 3200.0], "log10_chance_per_collision": {"rev-vdW-DF2": [0.0, 0.0, 0.0], "r²SCAN+rVV10": [0.0, 0.0, 0.0], "optB88-vdW": [0.0, 0.0, 0.0], "RPBE": [-7.2, -6.9, -6.7], "range": [7.2, 6.9, 6.7], "range_without_RPBE": [0.0, 0.0, 0.0]}}}, "in_rev-vdW-DF2": {"apart": {"Ir(hfac)(CO)2*": "Ir to 2 Ir and 1 Si; C to 1 Ir (×3); O to 1 Si; O to 1 Ir"}, "along_the_path": {"before": {"eV_against_the_top_on_the_structures_mesh": -0.23, "parting_C8–H9_Å": 1.15, "bonded": "Ir to 3 Ir; C to 1 Ir (×2); O to 1 Si; C to 2 Ir; H to 1 Ir"}, "top": {"eV_against_the_top_on_the_structures_mesh": 0.0, "parting_C8–H9_Å": 1.5, "bonded": "Ir to 3 Ir; C to 1 Ir (×2); O to 1 Si; C to 2 Ir; H to 1 Ir"}, "after": {"eV_against_the_top_on_the_structures_mesh": -0.82, "parting_C8–H9_Å": 2.97, "bonded": "Ir to 3 Ir; C to 1 Ir (×2); O to 1 Si; C to 2 Ir; H to 2 Ir"}}, "at_the_top": {"bonds_to_the_slab_Å": {"Ir1–Ir(s)": [2.64, 2.71, 2.93], "C2–Ir(s)": [1.98], "O6–Si(l)": [1.69], "C7–Ir(s)": [2.11], "C8–Ir(s)": [2.18, 2.21], "H9–Ir(s)": [1.66]}, "own_bonds_Å": {"Ir1–C2": 2.03, "C2–O3": 1.19, "Ir1–C4": 1.86, "C4–O5": 1.15, "O6–C7": 1.43, "C7–C8": 1.54, "C8–C10": 1.47, "Ir1–O11": 2.18, "C10–O11": 1.25, "C10–C12": 1.56, "C12–F13": 1.36, "C12–F14": 1.34, "C12–F15": 1.35, "C7–C16": 1.55, "C16–F17": 1.36, "C16–F18": 1.37, "C16–F19": 1.34}, "bader_charge_e": -1.24, "bader_charges_e": {"Ir1": 0.52, "C2": 0.82, "O3": -1.08, "C4": 1.01, "O5": -1.07, "O6": -1.28, "C7": 0.38, "C8": -0.2, "C10": 0.88, "O11": -1.04, "C12": 1.78, "F13": -0.63, "F14": -0.61, "F15": -0.62, "C16": 1.73, "F17": -0.61, "F18": -0.64, "F19": -0.63}, "work_function_eV": {"the_layer_alone": 5.41, "with_it": 5.6}, "wavenumbers_cm-1": "875i 30 42 50 53 66 71 72 80 86 93 95 118 134 150 174 223 224 244 261 268 312 365 391 402 421 439 448 465 475 493 497 507 534 541 563 595 641 673 696 724 745 792 856 914 952 1048 1056 1079 1109 1135 1163 1216 1488 1776 1954 2019", "structure_Å": "Ir1 0.00 0.00 1.32; C2 -1.25 1.55 1.71; O3 -1.28 2.31 2.62; C4 -0.64 -0.83 2.84; O5 -1.09 -1.30 3.80; O6 1.53 -2.21 1.75; C7 2.90 -1.99 1.40; C8 3.33 -0.50 1.33; H9 4.77 -0.65 1.72; C10 2.86 0.45 2.35; O11 1.66 0.75 2.51; C12 3.80 1.09 3.42; F13 4.21 2.32 3.03; F14 3.15 1.22 4.58; F15 4.91 0.34 3.64; C16 3.58 -2.79 2.54; F17 3.23 -2.25 3.74; F18 4.95 -2.79 2.52; F19 3.19 -4.07 2.54; Ir(s) 0.25 1.28 -1.31; Ir(s) -2.12 0.93 0.04; Ir(s) -1.53 -1.82 0.02; Si(l) 0.60 -2.85 0.49; Ir(s) 3.27 -2.33 -0.64; Ir(s) 2.70 0.39 -0.59; Ir(s) 5.14 -0.45 0.11"}}, "notes": ["Ir(hfac)(CO)2* is bound differently on the clean face (Ir to 5 Ir; C to 1 Ir (×4); O to 1 Ir), so the two faces' values are of unlike states."], "doubts": ["Some of these results are doubtful; see the notes after them."], "notes_on_the_results": {"doubts": ["In rev-vdW-DF2 1 of 4 starts of Ir(hfac)(CO)2* on the clean face didn't stay as they were. The lowest of those became Ir(hfac)(CO)* + CO*, 0.40 eV below the given state, which may be short-lived."]}, "run_times": ["a search for a fragment's layers with the learned potential PET-MAD (163 atoms): 6,478 s on 16 vCPUs (Intel Xeon).", "anneals by molecular dynamics, and relaxations with a learned potential, and not DFT (124 atoms): 104 s on one shared H100.", "relaxations with a learned potential, and not DFT (124 atoms): 1 s on one shared H100.", "rev-vdW-DF2 relaxation of a slab in our DFT code, 4 runs (124 atoms): 180 to 210 s each on 16 vCPUs (AMD EPYC, Intel Xeon).", "rev-vdW-DF2 single point on a slab in our DFT code, with a search for lower electronic states, 4 runs (124 to 143 atoms): 116 to 929 s each on 16 vCPUs (AMD EPYC, Intel Xeon).", "a search for a fragment's poses with the learned potential PET-MAD (143 atoms): 3,076 s on 16 vCPUs (Intel Xeon).", "a search for a step's saddles with the learned potential PET-MAD (143 atoms): 1,893 s on 16 vCPUs (Intel Xeon).", "rev-vdW-DF2 search for a saddle and its ends in our DFT code, with the learned potential PET-MAD choosing the steps (143 atoms): 6,996 s on 16 vCPUs (Intel Xeon).", "r²SCAN+rVV10 single point on a slab in our DFT code, with a search for lower electronic states, 2 runs (124 to 143 atoms): 492 to 532 s each on 16 vCPUs (Intel Xeon).", "optB88-vdW single point on a slab in our DFT code, with a search for lower electronic states, 2 runs (124 to 143 atoms): 128 to 220 s each on 16 vCPUs (Intel Xeon).", "RPBE single point on a slab in our DFT code, with a search for lower electronic states, 2 runs (124 to 143 atoms): 52 to 98 s each on 16 vCPUs (AMD EPYC).", "rev-vdW-DF2 force constants of an adsorbate by finite differences in our DFT code, 4 runs (143 atoms): 1,444 to 1,801 s each on 16 vCPUs (AMD EPYC, Intel Xeon)."]}